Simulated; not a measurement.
{"formula": "TiNi6Ga", "space_group": "P4/mmm", "property": "magnetocrystalline anisotropy and orbital moments", "method": {"name": "r²SCAN with spin–orbit coupling, in the projected form, by second variation, summed by tetrahedra, without the spins' canting", "program": "dft", "known_error": "On 20 ferromagnetic metals in our tests, given their measured structures and orders, it had the measured easy direction for 16 and the anisotropy constant within a factor of two for 10, but another order can reverse its sign. r²SCAN has no unique form for spins that can tilt. On 60 random magnets with small cells, in the DFT code but with smearing, older PAW data and coarser k-meshes, the spin–orbit part in its multicollinear form, which we trust less, differed from the projected form's by a median of 21%, and had the other sign for 6."}, "notes": ["The anisotropy is for 0 K, and includes the dipolar energy. We haven't tested the orbital moments against measurements.", "An element's sites are numbered as they come in the structure."], "caution": "The crystal's structure or ground state is in some doubt; see the notes after the results.", "values": {"anisotropy_constant_MJ_per_m3": -0.036, "anisotropy_energy_meV_per_magnetic_atom": -0.004, "easy_plane_at_right_angles_to": "c", "direction_is_clear_of_the_k_point_error": true, "spin_magnetisation_T": 0.07, "orbital_moments_μB": {"spins along c": {"Ni1": 0.004, "Ni2": 0.009, "Ni3": 0.008}, "spins along a": {"Ni1": 0.004, "Ni2": 0.015, "Ni3": 0.007}}}, "structure": {"cell": {"a": 3.568, "c": 7.042}, "sites": [["Ti", "1a", 0, 0, 0], ["Ni", "1c", 0.5, 0.5, 0], ["Ni", "1d", 0.5, 0.5, 0.5], ["Ni", "4i", 0, 0.5, 0.2521], ["Ga", "1b", 0, 0, 0.5]], "relaxed_in": "r²SCAN", "starting_structure": "a calculated one from the Materials Project"}, "ground_state": {"method": "r²SCAN", "program": "dft", "energy_above_hull_meV_per_atom": 0, "magnetic_order": "ferromagnetic", "kind_of_order_is_decided_in_this_method": false}, "notes_on_the_results": {"notes": ["Spin–orbit coupling is added to the collinear state by second variation. In r²SCAN the spin moments within atomic spheres are Ti −0.08, Ni1 0.08, Ni2 0.19, Ni3 0.13 μB.", "The spins lie in the plane at right angles to c. Along c they cost 0.0040 meV per magnetic atom more, so K = −0.0360 MJ/m³, to within about 0.0088 from the k-points and how they are summed.", "In meV per magnetic atom, the energy along a less that along c is made of −0.0020 from spin–orbit coupling in second variation with smearing, −0.0020 from removing the smearing and +0.0000 from the dipolar fields between the atoms (without a sample's shape). Half the change in each element's spin–orbit energy is Ti +0.0000, Ni −0.0022, Ga +0.0001. That splits what two elements cause together equally between them, and would add up to the first part if second order were exact. The shares leave out what removing the smearing adds, so they are at best a rough guide to which element causes the anisotropy.", "Orbital moments are means over a site's atoms, projected on orthogonalised (Löwdin) atomic orbitals, in second variation, and positive where parallel to the atom's spin.", "The anisotropy field 2|K|/M would be 1.26 T, but no field, magnetic hardness or energy product is given as a value where μ₀M is under 0.2 T.", "The dipolar part is summed over the spin density of the run without spin–orbit coupling. It leaves out each atom's field on itself, taking an atom to be all the points that lie nearest to it.", "In its projected form, r²SCAN sees the spin density only along the direction that is being tested, so a tilt of the spins away from that direction has no exchange field. Symmetry lets the spins cant when they lie along some of these directions. The projected form leaves out the energy of that canting, which can exceed the whole anisotropy, and reverse its sign.", "The finest k-mesh has 3,456 points. The directions' energies are summed on it by tetrahedra, which have no smearing but converge more slowly with the k-mesh. The density, the spin and orbital moments and the elements' shares have a Gaussian smearing of 0.1 eV. The PAW data and the cutoff, of 528 eV, are the defaults of the DFT code.", "The remaining notes are on the crystal's structure and ground state.", "The magnetic order is undecided, since the lowest states are too close to rank with confidence. DFT often gives a metal weak moments that the real one lacks, so this one's may not be real."]}, "run_times": {"this_property": ["r²SCAN single point (8 atoms, 432 k-points, spin-polarised): 23 s on 4 vCPUs (Intel Xeon).", "NumPy and SciPy, dipolar sum over the spin density: 5 s on 4 vCPUs (Intel Xeon).", "r²SCAN single point with force-theorem magnetic anisotropy, continued from the converged state (8 atoms, 432 k-points, 3,456-point k-mesh for the non-self-consistent bands, spin-polarised): 3.2 min on 4 vCPUs (Intel Xeon).", "Together these used 15 vCPU-minutes."]}}